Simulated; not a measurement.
{"formula": "Mo2Mn3Ni", "space_group": "P6_3/mmc", "property": "Bader charges", "method": {"name": "r²SCAN, with Bader's analysis of the density", "program": "our DFT code", "known_error": "In our tests on over 100 crystals, our DFT code's and VASP's mean charges of an element differed by 0.01 e in the median, and by about 0.3 e at most, in perchlorates, where our DFT code's match a calculation with all the electrons."}, "notes": ["A Bader charge is not an oxidation state: in a salt it's usually smaller, and in an alloy it also counts how the atoms share the space.", "Our own script averages the atoms' charges, and gives any maximum of the density on a bond between two like atoms of a non-metal or metalloid to those atoms.", "Electrons between the atoms, as in an electride, count as an atom's unless the density has a maximum there.", "The remaining notes are on the crystal's structure and ground state.", "A non-collinear magnetic order, of which none was calculated, may be lower.", "r²SCAN can give a metal moments that are too large, or that the real one lacks, and can choose the wrong order."], "caution": "The crystal's structure or ground state is in some doubt; see the notes after the results.", "values": {"mean_charges_e": {"Mo": 0.22, "Mn": 0.1, "Ni": -0.74}, "mean_basin_volumes_Å3": {"Mo": 16.1, "Mn": 11.5, "Ni": 12.9}}, "structure": {"cell": {"a": 4.852, "c": 7.817}, "sites": [["Mo", "4f", "1/3", "2/3", 0.0653], ["Mn", "6h", 0.8297, 0.6594, 0.25], ["Ni", "2a", 0, 0, 0]], "relaxed_in": "r²SCAN", "starting_structure": "a calculated one from the Alexandria database"}, "ground_state": {"method": "r²SCAN", "program": "our DFT code", "energy_above_hull_meV_per_atom": 153, "magnetic_order": "antiferromagnetic"}, "notes_on_the_results": {"notes": ["The remaining notes are on the crystal's structure and ground state.", "In its magnetic order, a distortion strains the crystal by up to 0.8% and shifts atoms by up to 0.09 Å, which is averaged out in the structure that is given."]}, "run_times": {"this_property": ["Our DFT code, r²SCAN single point with Bader charges (24 atoms, 504 k-points, spin-polarised): 3.6 min on 16 vCPUs (AMD EPYC)."]}}